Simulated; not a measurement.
{"film": "amorphous In–Zn oxide (In:Zn = 1:3)", "defect": "one added H", "method": "Plane-wave PAW DFT in VASP 6.6.1, with the potentials In_d, Ga_d_GW, Zn, O and H, at 450 eV, in a periodic amorphous cell of about 72 metal atoms, made self-consistent at the one k-point (¼, ¼, ¼). Each run begins with a rough one in PBEsol, which in a charged cell gives a BRMIX warning, as it starts from neutral atoms. Every run is a single point at a structure that r²SCAN relaxed in our DFT code, in a cell that a learned potential had quenched. A defect's structure is a minimum from a search about one site. It needn't be the lowest there, nor its charge the stable one. The cell has one defect for about 100 O, and a uniform background cancels any charge. Its O are matched to the perfect film's by the least movement, which also names any vacant site, and a distance from the defect is from the nearest of that site and its H. r²SCAN and LAK are meta-GGAs, and HSE06 is a screened hybrid. A quadrupole coupling, as NMR sees it, is C_Q = eQV_zz/h, where V_zz is the largest principal value in size of the electric field gradient at the nucleus, with the atoms at rest and no spin. η is that tensor's asymmetry, from 0 to 1, and near 1 the sign of C_Q means little. Q is 2.85783 for ²H, −25.58 for ¹⁷O, 772 for ¹¹⁵In, 107 for ⁷¹Ga and 122 for ⁶⁷Zn, in mb (Pyykkö, Mol. Phys. 116, 1328, 2018), the last good to 8%. The cores are frozen, so their polarisation is left out. The atoms described are any H, any hydroxyl's O, the nearest metal to any H on metal and, where electrons are trapped, the nearby metal or pair of metals whose spheres gain most s electrons in r²SCAN. Beside an H, those must also match the metals that hold the electrons in our DFT code. If that leaves no O or no metal, the most changed one is added, which is that within 4 Å whose 1s level the defect moves most, up or down. In, Ga and Zn count as bonded to O within 2.65, 2.35 and 2.5 Å, and to H within 2.45, 2.2 and 2.25, and H to O within 1.3.", "film's_making": "The film is modelled by 7 cubic, periodic and stoichiometric cells of 153 atoms, with no surface and no hydrogen of their own. A learned potential cooled each from a melt, at 30 K/ps from 1,900 to 700 K, at no pressure. Most compositions were cooled more slowly, but those like this one then tend to crystallise. 3 more of this film's cells were dropped for beginning to crystallise. r²SCAN relaxed the cells to zero pressure, though a cube keeps a shear stress of about 1 GPa, and aged them: it put a vacancy (neutral, and +2) or a proton at each O, or a hydride beside each metal atom, relaxed, undid that and relaxed again, and kept any form that was over 0.04 eV lower with no O–O or metal–metal bond. A wider search can still find lower ones. A sputtered or ALD film isn't made so, and its structure may differ.", "known_errors": "Against PySCF's r²SCAN with all electrons in 11 small molecules, the gradients at In, Ga and Zn were on average 10 to 12% too small with the usual potentials, and 2 to 4% with semicore ones, which free the next s and p shells. With either they were about 4% too small at O, and 3% too large at H. In four cells of amorphous InGaZnO₄, semicore potentials raised In's by 10%, Ga's by 9% and Zn's by 4%. No value here is corrected for that. In five defects' cells with the usual potentials, a cutoff of 600 eV or four k-points moved an element's in r²SCAN by under 1% on average. No larger cell was tried, and no second code has repeated a film.", "lab_check": "Against seven measured couplings of Zn, Ga and O in crystalline oxides and hydroxides, r²SCAN's median miss was 20%, which misses our bar of 15%, LAK's 20% and HSE06's 18%. r²SCAN's were 20 to 26% too small at three Ga, 43% at the one Zn, and up to 17% too large at three O. With semicore potentials, which we tried afterwards, its median miss was 18%. We found none at In or H, or in a film.", "series": "Quadrupole couplings: added H atoms in amorphous In–Zn oxide (In:Zn = 1:3)", "cell": {"name": "cell 4, site 77", "atoms_with_no_defect": "In18 Zn54 O81", "side_Å": 12.36, "film's_density_g/cm³": 6.03}, "charge": "+1", "hydrogen_is": "a hydroxyl", "atoms_within_4_Å_of_the_defect_or_described_below,_by_their_numbers_in_this_cell,_xyz_in_Å": "H 153: 0.00 0.00 0.00; O 130: -0.94 0.28 0.09; O 136: 1.68 -0.72 0.30; Zn 20: -1.89 -1.46 0.61; Zn 29: -1.00 1.68 1.62; Zn 50: 2.26 1.06 0.79; Zn 30: 1.61 -1.53 -1.44; Zn 55: -2.05 0.32 -1.64; O 75: 1.02 0.09 -2.49; O 77: -0.48 -1.84 1.97; O 88: 1.44 2.32 -0.43; O 103: 1.02 1.40 2.38; Zn 24: 0.74 -2.97 0.93; In 12: 0.31 -0.34 3.28; In 15: 0.66 2.20 -2.46; O 74: 0.60 -3.14 -1.08; O 140: -1.41 1.91 -2.50; Zn 64: 2.89 -1.46 1.54; O 131: -2.60 -1.48 -2.02; O 79: -2.69 2.49 0.59; O 127: -3.56 -0.59 1.13; Zn 41: -1.83 3.21 -1.02; O 81: -1.60 0.86 3.37; Zn 71: -0.03 -0.57 -3.89; Zn 58: 0.70 3.90 0.42", "about_this_form": ["A wider search in r²SCAN has since found a lower form at this site and charge.", "The film doesn't go back once this defect is undone, so its changes include a lasting rearrangement."], "nuclei": [{"nucleus": "²H of atom 153", "is": "a hydroxyl's H", "neighbours_(and_how_many_O_each_metal_has)": "nearest O at 0.985 and 1.86 Å; its O has Zn at 2.05 Å (4 O), Zn at 2.06 Å (4 O), Zn at 2.08 Å (5 O)", "C_Q_MHz": {"r²SCAN": 0.235, "LAK": 0.234, "HSE06": 0.236}, "η": {"r²SCAN": 0.07, "LAK": 0.07, "HSE06": 0.07}}, {"nucleus": "¹⁷O of atom 130", "is": "a hydroxyl's O", "neighbours_(and_how_many_O_each_metal_has)": "Zn at 2.05 Å (4 O), Zn at 2.06 Å (4 O), Zn at 2.08 Å (5 O); H at 0.985 Å", "from_the_defect_Å": 0.98, "in_the_perfect_film": "Zn at 1.96 Å (4 O), Zn at 1.98 Å (4 O), Zn at 2.00 Å (4 O), Zn at 2.00 Å (4 O)", "moved_from_there_Å": 0.14, "in_the_perfect_film_in_r²SCAN": {"C_Q_MHz": -3.68, "η": 0.15}, "C_Q_MHz": {"r²SCAN": -4.62, "LAK": -4.89, "HSE06": -4.7}, "η": {"r²SCAN": 0.87, "LAK": 0.8, "HSE06": 0.87}}, {"nucleus": "⁶⁷Zn of atom 24", "is": "the most changed metal within 4 Å", "neighbours": "O at 1.96, 1.98, 2.02 and 2.03 Å; nearest metal Zn at 2.67 Å", "from_the_defect_Å": 3.21, "in_the_perfect_film": "O at 2.00, 2.01, 2.05, 2.14 and 2.15 Å; nearest metal Zn at 2.78 Å", "moved_from_there_Å": 0.27, "in_the_perfect_film_in_r²SCAN": {"C_Q_MHz": 13.3, "η": 0.48}, "C_Q_MHz": {"r²SCAN": -10.0, "LAK": -10.3, "HSE06": -10.3}, "η": {"r²SCAN": 0.65, "LAK": 0.68, "HSE06": 0.68}}], "other_atoms_within_4_Å": {"columns": "the atom (and its neighbours), its distance from the defect in Å, C_Q in MHz in the perfect film in r²SCAN, the same here in r²SCAN, LAK and HSE06, and η here in r²SCAN", "rows": ["O 136 (Zn3, was Zn4) 1.86 2.70 3.05 2.86 3.18 0.94", "Zn 20 (4 O) 2.47 26.1 26.4 26.9 26.7 0.20", "Zn 29 (5 O, was 4 O) 2.54 23.1 11.7 11.9 11.9 0.70", "Zn 50 (4 O) 2.62 24.1 14.9 15.4 15.6 0.14", "Zn 30 (4 O) 2.64 18.2 18.8 19.2 19.2 0.17", "Zn 55 (4 O) 2.64 21.7 -26.4 -26.8 -27.5 0.69", "O 75 (InZn3) 2.69 2.91 3.04 2.88 3.15 0.46", "O 77 (InZn3) 2.74 -2.92 -2.97 -2.84 -3.10 0.35", "O 88 (InZn3) 2.77 -1.41 -1.83 -1.74 -1.94 0.90", "O 103 (In2Zn2, was In2Zn) 2.94 4.23 -3.28 -3.11 -3.47 0.92", "In 12 (5 O) 3.32 -78 77 76 82 0.70", "In 15 (6 O) 3.36 -197 -180 -178 -189 0.20", "O 74 (Zn4) 3.37 4.00 4.41 4.07 4.60 0.26", "O 140 (InZn3) 3.45 1.71 1.78 1.72 1.83 0.51", "Zn 64 (4 O) 3.59 -16.4 23.7 24.1 24.2 0.04", "O 131 (Zn4) 3.61 -2.14 -2.11 -2.07 -2.14 0.43", "O 79 (InZn3) 3.72 -3.65 -3.44 -3.28 -3.58 0.28", "O 127 (InZn3) 3.78 -2.43 -2.47 -2.30 -2.67 0.72", "Zn 41 (4 O) 3.83 14.2 13.8 13.9 14.3 0.75", "O 81 (InZn3) 3.83 2.02 -2.15 -2.04 -2.22 0.81", "Zn 71 (3 O) 3.93 48.0 47.4 48.4 48.3 0.51", "Zn 58 (4 O) 3.98 -17.9 23.9 24.4 24.5 0.58"]}, "run_times": ["r²SCAN ground state, with core levels and field gradients, in VASP, 2 runs (153 to 154 atoms): 417 to 453 s each on 16 vCPUs (AMD EPYC).", "LAK ground state, with core levels and field gradients, in VASP (154 atoms): 608 s on 16 vCPUs (Intel Xeon).", "HSE06 ground state, with core levels and field gradients, in VASP (154 atoms): 2,175 s on 16 vCPUs (AMD EPYC)."]}